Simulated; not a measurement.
{"formula": "CuNb2S6", "space_group": "C2/m", "property": "Bader charges", "method": {"name": "r²SCAN+rVV10, with Bader's analysis of the density", "program": "our DFT code", "known_error": "In our tests on over 100 crystals, our DFT code's and VASP's mean charges of an element differed by 0.01 e in the median, and by about 0.3 e at most, in perchlorates, where our DFT code's match a calculation with all the electrons."}, "notes": ["Sites are numbered by element in the order of the structure's list, and are given only where an element's atoms differ by 0.05 e or more.", "A Bader charge is not an oxidation state: in a salt it's usually smaller, and in an alloy it also counts how the atoms share the space.", "Our own script averages the atoms' charges, and gives any maximum of the density on a bond between two like atoms of a non-metal or metalloid to those atoms.", "Electrons between the atoms, as in an electride, count as an atom's unless the density has a maximum there."], "values": {"mean_charges_e": {"Cu": 0.57, "Nb": 1.93, "S": -0.74}, "charges_of_unlike_sites_e": {"S1": -0.71, "S2": -0.71, "S3": -0.79}, "mean_basin_volumes_Å3": {"Cu": 12.5, "Nb": 11.8, "S": 23.0}}, "structure": {"cell": {"a": 11.957, "b": 3.289, "c": 10.007, "beta": 117.84}, "sites": [["Cu", "2a", 0, 0, 0], ["Nb", "4i", 0.3147, 0, 0.7085], ["S", "4i", 0.01, 0, 0.2299], ["S", "4i", 0.2135, 0, 0.1242], ["S", "4i", 0.3429, 0, 0.464]], "relaxed_in": "r²SCAN+rVV10", "starting_structure": "a calculated one from the Alexandria database"}, "ground_state": {"method": "r²SCAN+rVV10", "program": "our DFT code", "energy_above_hull_meV_per_atom": 74, "magnetic_order": "none"}, "run_times": {"this_property": ["Our DFT code, r²SCAN+rVV10 single point with Bader charges (9 atoms, 525 k-points): 14 s on 16 vCPUs (Intel Xeon)."]}}